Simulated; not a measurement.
{"formula": "Nb8V2W", "space_group": "C2/m", "property": "relaxed structure and formation energy", "method": {"name": "r²SCAN", "program": "dft", "known_error": "On magnetic metals in our tests, it missed measured formation enthalpies by 0.08 eV per atom and volumes by 2% on average. Its competing phases and elements may have used any of our builds. Put on one zero, their energies agreed within 0.13 meV per atom in nine of ten, but about one magnetic run in fifty ended in another state."}, "notes": ["A learned potential took the relaxation's first steps, and DFT finished it. No distortion of lower symmetry was looked for, except any that an order of spins or orbitals brings, so the crystal may be unstable against one.", "The values with spin–orbit coupling rest on a further run, with no atom moved and the spins started along c. All the others leave it out.", "The hull is built from a list of measured and predicted phases of these elements, in the same method. Most of those were relaxed by a learned potential and then loosely by DFT, which in a few left the potential's cell as it was.", "In our tests the cohesive energies of 22 transition metals missed by 0.4 eV per atom on average, and a compound carries its elements' errors in proportion.", "The states at the Fermi level are averaged over about 0.1 eV.", "A label such as Nb1 counts that element's sites, in the structure's order.", "The formation energy is relative to bcc Nb, bcc V and bcc W.", "Our list of phases has no other structure of this formula, so none was compared.", "A non-collinear magnetic order, of which none was calculated, may be lower.", "r²SCAN can give a metal moments that are too large, or that the real one lacks, and can choose the wrong order."], "values": {"formation_energy_eV_per_atom": 0.017, "energy_above_hull_meV_per_atom": 53, "cohesive_energy_eV_per_atom": 6.23, "band_gap_eV": 0.0, "states_at_fermi_level_per_eV_per_atom": 1.06, "unenhanced_sommerfeld_coefficient_mJ_per_K2_per_mol_of_atoms": 2.49, "density_g_per_cm3": 9.06, "volume_Å3_per_atom": 17.14, "magnetic_order": "antiferromagnetic", "kind_of_order_is_decided_in_this_method": true, "net_moment_μB_per_formula_unit": 0.0, "formation_energy_with_spin_orbit_eV_per_atom": 0.021, "band_gap_with_spin_orbit_eV": 0.0, "states_at_fermi_level_with_spin_orbit_per_eV_per_atom": 1.06, "dimensions_of_bonding": 3, "is_polar": false, "nearest_neighbours_Å": {"Nb–Nb": 2.76, "V–V": 2.76, "Nb–W": 2.78}, "neighbours": {"Nb1": "9 Nb at 2.76 to 3.27 Å, 3 V (1 at 2.78 and 2 at 3.23 Å) and 2 W at 2.82 and 3.31 Å", "Nb2": "9 Nb (4 at 2.77 to 2.84 and 5 at 3.23 to 3.24 Å), 4 V (2 at 2.79, 1 at 2.88 and 1 at 3.20 Å) and 1 W at 2.85 Å", "Nb3": "8 Nb (7 at 2.76 to 2.87 and 1 at 3.28 Å), 4 V (1 at 2.78, 2 at 3.22 and 1 at 3.28 Å) and 2 W at 3.28 Å", "Nb4": "2 W at 2.78 Å, 1 V at 2.84 Å and 11 Nb at 2.84 to 3.28 Å", "V": "2 V at 2.76 Å and 12 Nb at 2.78 to 3.28 Å", "W": "14 Nb (8 at 2.78 to 2.85 and 6 at 3.28 to 3.31 Å)"}, "lowest_mixture_of_other_formulas": [{"formula": "Nb", "share_of_atoms": 0.576}, {"formula": "Nb2V3W", "space_group": "R-3m", "share_of_atoms": 0.364, "formation_energy_eV_per_atom": -0.089, "structure_is_from": "Alexandria"}, {"formula": "NbW", "space_group": "Fd-3m", "share_of_atoms": 0.061, "formation_energy_eV_per_atom": -0.058, "structure_is_from": "OQMD"}], "energy_above_that_mixture_meV_per_atom": 53}, "structure": {"cell": {"a": 15.343, "b": 4.539, "c": 5.415, "beta": 89.65}, "sites": [["Nb", "4i", 0.0933, 0, 0.4462], ["Nb", "4i", 0.1828, 0, 0.9035], ["Nb", "4i", 0.3609, 0, 0.8149], ["Nb", "4i", 0.4541, 0, 0.2674], ["V", "4i", 0.2725, 0, 0.3687], ["W", "2a", 0, 0, 0]], "relaxed_in": "r²SCAN", "before_relaxation": {"source": "a calculated one from the Alexandria database", "space_group": "C2/m", "cell": {"a": 15.196, "b": 4.607, "c": 5.427, "beta": 90.03}, "sites": [["Nb", "4i", 0.0938, 0, 0.4512], ["Nb", "4i", 0.1834, 0, 0.9062], ["Nb", "4i", 0.3599, 0, 0.8097], ["Nb", "4i", 0.4529, 0, 0.2655], ["V", "4i", 0.2705, 0, 0.3739], ["W", "2a", 0, 0, 0]]}}, "run_times": {"relaxation_and_ground_state": ["The learned potential PET-OMat, first guess at the structure, which DFT may not use (11 atoms): 6 s on 4 vCPUs (Intel Xeon).", "r²SCAN single point, 2 runs (11 atoms): 17 s (192 k-points, light settings) and 18 s (60 k-points, spin-polarised) on 4 vCPUs (AMD EPYC).", "r²SCAN single point, 19 runs (spin-polarised): from 10 s (11 atoms, 192 k-points, light settings) to 58 s (44 atoms, 50 k-points, light settings) on 16 vCPUs (AMD EPYC), summing to 7.5 min.", "r²SCAN relaxation, 3 runs (spin-polarised): from 23 s (22 atoms, 108 k-points, 7 steps) to 92 s (22 atoms, 288 k-points, 5 steps) on 16 vCPUs (AMD EPYC), summing to 2.5 min.", "r²SCAN single point with band energies (22 atoms, 288 k-points, bands at 194 k-points, spin-polarised): 98 s on 16 vCPUs (AMD EPYC).", "r²SCAN single point with density of states (22 atoms, 60 k-points, 480-point k-mesh for the density of states, spin-polarised): 49 s on 16 vCPUs (AMD EPYC).", "r²SCAN+SOC single point with density of states (22 atoms, 60 k-points, 480-point k-mesh for the density of states): 3.0 min on 16 vCPUs (AMD EPYC).", "Together these used 4.2 vCPU-hours."]}}